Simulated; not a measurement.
{"formula": "Cs2BaP4O12", "space_group": "I-4", "property": "band gap", "method": {"name": "HSE06, without phonons or spin–orbit coupling, but for the values that name the coupling", "program": "dft"}, "notes": ["HSE06's band edges were sought on its k-mesh, at points where the ground state's bands lie at or near their edges, and where its own levels pointed to a narrower gap. So a place that symmetry doesn't fix is usually taken from those bands, and is only rough.", "Coordinates of k are in the reciprocal axes of the conventional cell."], "structure": {"cell": {"a": 7.94, "c": 10.88}, "sites": [["Cs", "4e", 0, 0, 0.175], ["Ba", "2c", 0, 0.5, 0.25], ["P", "8g", 0.157, 0.2038, 0.5247], ["O", "8g", 0.0401, 0.8149, 0.5616], ["O", "8g", 0.1462, 0.6833, 0.0544], ["O", "8g", 0.1849, 0.7493, 0.3576]], "relaxed_in": "r²SCAN", "starting_structure": "a guess, made by putting other elements into a known structure and scaling its cell"}, "values": {"band_gap_eV": 7.41, "gap_type": "indirect", "valence_top_at": "near k = (0.44, 0.17, 0.42)", "conduction_bottom_at": "Γ", "least_direct_gap_eV": 7.45, "least_direct_gap_at": "Γ", "band_gap_with_spin_orbit_eV": 7.4}, "ground_state": {"method": "r²SCAN", "program": "dft", "energy_above_hull_meV_per_atom": 0, "band_gap_eV": 6.39, "magnetic_order": "none"}, "notes_on_the_results": {"notes": ["The gap with spin–orbit coupling is HSE06's, less the 0.01 eV that the coupling takes from the gap in r²SCAN on this structure."], "on_the_method": {"known_error": "In our tests on 19 crystals other than halides to which it gave over 6 eV, HSE06 missed the measured gap, mostly an edge of absorption, by 0.65 eV on average, and was usually too narrow."}}, "run_times": {"this_property": ["HSE06 single point with band energies (19 atoms, 16 k-points, bands at 3 k-points): 26 s on 16 vCPUs (Intel Xeon).", "r²SCAN+SOC single point with band energies (19 atoms, 3×3×3 k-mesh, with a search for the band edges over many further k-points): 62 s on 16 vCPUs (Intel Xeon).", "Together these used 23 vCPU-minutes.", "Of these, the runs added for a study of the band edges with spin–orbit coupling (methods run: r²SCAN+SOC) used 17 vCPU-minutes.", "A calculation may also rest on runs that weren't added for it."]}}